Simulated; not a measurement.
{"formula": "Sb2TeSe2", "space_group": "R-3m", "property": "point defect", "of": {"defect": "Se vacancy"}, "method": {"name": "r²SCAN+rVV10 supercell at one k-point, searched from several starting structures in PBEsol, corrected for its size, and set against HSE06's band edges", "program": "VASP 6.6.1, with our DFT code for the band edges and the permittivity, and pydefect 0.10.1 for the correction", "known_error": "Seven anion vacancies' levels were 0.6 eV from measured ones on average; formation energies were 0.5 eV off for Schottky and Frenkel pairs, nearly all in halides, and a like calculation of neutral oxygen vacancies was 0.8 eV off."}, "notes": ["Charges from +2 to 0 were calculated, in a supercell of 50 atoms whose images lie 10.9 Å apart. There, at one mean-value k-point, away from Γ, VASP relaxed seven defect structures with PBEsol, and then, with r²SCAN+rVV10, the best at each charge that the defect held. A relaxation stops, often at its first step in the second functional, once it is predicted to gain under 4 meV more in the first or 8 meV in the second, and that gain is counted. One that runs out of steps may have up to 50 meV left. The size correction (after Kumagai and Oba) uses a static permittivity of 21 to over 200 by axis.", "The remaining notes are on the crystal's structure and ground state.", "Without spin–orbit coupling, a narrow gap in r²SCAN+rVV10 of a compound of Sb, Te, Hg or Tl can be too wide as well as too narrow.", "With spin–orbit coupling a gap in r²SCAN+rVV10 is usually too narrow, so it needn't be nearer the real one than the gap without."], "caution": "Some of these results are doubtful; see the notes after them.", "structure": {"cell": {"a": 4.117, "c": 29.584}, "sites": [["Sb", "6c", 0, 0, 0.403], ["Te", "3a", 0, 0, 0], ["Se", "6c", 0, 0, 0.2131]], "relaxed_in": "r²SCAN+rVV10", "starting_structure": "a calculated one from the Materials Project"}, "values": {"host_band_gap_eV": 0.73, "stable_charges": [2, 0], "further_charges_may_be_stable": true, "transition_levels": [{"charges": "+2/0", "above_valence_band_eV": 0.43, "below_conduction_band_eV": 0.3}], "formation_energy_with_fermi_level_at_valence_band_top_eV": {"+2": 0.12, "0": 0.97}, "formation_energy_with_fermi_level_in_mid_gap_eV": 0.84, "growth_for_these_energies": {"favours_the_defect": "most", "chemical_potentials_from_elements_at_0_K_eV": {"Se": -0.48}, "in_equilibrium_with": ["the phases into which the crystal would decompose, in its place", "elemental Sb", "solid Sb₂Te₂Se from the Materials Project"]}, "opposite_growth": {"chemical_potentials_from_elements_at_0_K_eV": {"Se": -0.24}, "in_equilibrium_with": ["the phases into which the crystal would decompose, in its place", "elemental Te", "solid Sb₂Se₃ from the Materials Project"], "adds_to_formation_energy_eV": 0.24}}, "ground_state": {"method": "r²SCAN+rVV10", "program": "our DFT code", "energy_above_hull_meV_per_atom": 47, "magnetic_order": "none"}, "notes_on_the_results": {"notes": ["Aligned by the mean electrostatic potential, HSE06's valence-band top lies 0.12 eV below r²SCAN+rVV10's, and its conduction-band bottom 0.11 eV above r²SCAN+rVV10's, whose gap is 0.50 eV with the supercell's settings. These values leave out spin–orbit coupling, which narrows the ground state's gap by 0.16 eV. Unless it is said below, a deep level stays put while those edges move, so its depth changes by that edge's shift.", "The level (+2/0) takes more than one electron at once (negative U), and there the charge +1 lies 0.29 eV higher by a hydrogen-like estimate.", "At a charge of +2, its 3 nearest Sb (at first 2.81 Å away) move about 0.15 Å outwards. At a charge of 0, its 3 nearest Sb (at first 2.81 Å away) move by up to 0.2 Å outwards and 0.2 Å inwards.", "These energies put the crystal 47 meV per atom above its competing phases of other formulas, so it is taken as level with them, which narrows the chemical potentials' range or fixes them.", "No run was made at a negative charge, since the search stops where PBEsol shows no level of the defect's own for more electrons, so such a state isn't ruled out.", "The remaining notes are on the crystal's structure and ground state.", "Another structure of this formula, one from the Materials Project in space group R3m, lies 38 meV per atom below the crystal."]}, "run_times": {"this_property": ["Our DFT code, r²SCAN single point, 2 runs (5 atoms): 4 s (100 k-points) and 5 s (338 k-points) on 4 vCPUs (AMD EPYC).", "Our DFT code, r²SCAN single point with band energies, 4 runs (5 atoms): from 5 s (144 k-points, bands at 4 k-points) to 10 s (200 k-points, bands at 104 k-points) on 4 vCPUs (AMD EPYC), summing to 28 s.", "Our DFT code, HSE06 single point with band energies (5 atoms, 121 k-points, bands at 7 k-points): 2.0 min on 16 vCPUs (AMD EPYC).", "Our DFT code, r²SCAN DFPT Γ-point phonons, permittivity and Born charges with their ground state (5 atoms, 338 k-points, 3,136-point k-mesh for the density and further k-points of its own for the field's response): 78 s on 16 vCPUs (AMD EPYC).", "Our DFT code, r²SCAN DFPT Γ-point phonons with their ground state (5 atoms, 1,058 k-points): 43 s on 16 vCPUs (AMD EPYC).", "pydefect, finite-size charge corrections, 5 runs: 2 to 4 s each on 4 vCPUs, summing to 12 s.", "Its runs, timed or not, include those on the perfect crystal, and any on an element, but not those behind its hull of competing phases."]}}